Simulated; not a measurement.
{"formula": "YFe4B", "space_group": "P6/mmm", "property": "optical response and colour of a metal", "method": {"name": "r²SCAN", "program": "dft", "known_error": "In our tests on 21 metals, its reflectance near 633 nm missed the measured one by 4 percentage points in the median, but by 19 to 28 in copper, TiN and AuAl₂, and in an earlier test by 38 in VN."}, "notes": ["The spectrum is that of independent particles, without local fields or spin–orbit coupling. The free electrons' damping isn't calculated, but taken as 0.1 eV. The transitions between bands are smeared by 0.1 eV, and their lifetimes, which would smooth peaks and dips, are left out.", "A reflectance is a flat surface's at normal incidence, and the colour is that of its mirror reflection in daylight. They and ε are means over polarisations. The film is free-standing and has that mean ε, and the sunlight is AM1.5G. The sphere is far smaller than the wavelength, and a value for a range is a mean over photon energy.", "These are the figures of the magnetic order that is given, and can change much with that order. The plasma energy and colour can be far off if the moments are false.", "The lowest plasmon is taken as the first energy at which ε₁ rises through zero with an ε₂ under 2, or under 5 if that zero is sharp. The strongest peak of energy loss can lie far higher. Over 8 eV ε₁ often grazes zero, so the plasmon can be many eV wide, and another zero could have counted. Its energy hasn't been tested against measurement.", "The remaining notes are on the crystal's structure and ground state.", "r²SCAN puts the magnetic metals Cr, Fe and Co too low in energy beside many of their compounds, so one that has been made can seem unstable, most of all where that element is among its competing phases.", "r²SCAN can give a metal moments that are too large, or that the real one lacks, and can choose the wrong order."], "structure": {"cell": {"a": 5.077, "c": 7.054}, "sites": [["Y", "1a", 0, 0, 0], ["Y", "1b", 0, 0, 0.5], ["Fe", "2c", "1/3", "2/3", 0], ["Fe", "6i", 0.5, 0, 0.2852], ["B", "2d", "1/3", "2/3", 0.5]], "relaxed_in": "r²SCAN", "starting_structure": "a calculated one from the Open Quantum Materials Database"}, "values": {"unscreened_plasma_energy_of_free_electrons_eV": 3.33, "least_unscreened_plasma_energy_over_polarisations_eV": 2.65, "polarisation_of_plasmon_and_onset": "along c", "lowest_plasmon_eV": 8.97, "interband_onset_eV": null, "reflectance_percent": {"450 nm": 53, "550 nm": 56, "633 nm": 58, "650 nm": 59}, "permittivity_at_633_nm": {"ε1": -3.1, "ε2": 23}, "interband_ε2": {"0.5 eV": 62, "0.75 eV": 41, "1 eV": 36, "1.25 eV": 32, "1.5 eV": 29, "2 eV": 22, "3 eV": 14, "5 eV": 6.4}, "plasmonic_quality_−ε1/ε2_at_633_nm": 0.14, "colour_CIELAB": {"L*": 80, "a*": 1, "b*": 3, "C*": 3}, "sunlight_absorbed_by_an_opaque_piece_percent": 41, "daylight_through_a_10_nm_film_percent": 23, "width_of_hyperbolic_range_eV": 0.0, "absorption_of_a_small_sphere_in_water_um2_per_um3": {"400 to 700 nm": 15, "700 to 1350 nm": 4.5}, "mean_interband_ε2_from_800_to_2500_nm": 38}, "ground_state": {"method": "r²SCAN", "program": "dft", "energy_above_hull_meV_per_atom": 22, "magnetic_order": "ferromagnetic"}, "notes_on_the_results": {"notes": ["The free electrons' plasma energy is 3.33 eV (2.6 across c and 4.4 along c). The plasmon is given for light polarised along c, where the crystal conducts best. That polarisation's ε₁ first rises through zero at 1.19 eV, but with an ε₂ of 29 that is too damped to count as a plasmon. The lowest zero that is sharp, or has little loss, is the plasmon at 8.97 eV.", "For light polarised along c, the ε₂ of the transitions between bands is already over 1 at 0.3 eV, the lowest energy that is looked at, so no onset is given. A clear window, in which it stays under 1 just above the plasmon, is looked for only where the plasmon lies under 5 eV.", "At 633 nm, depending on the polarisation, it reflects 57% across c and 61% along c, a contrast of 3 points by the unrounded values.", "The absorption of a small sphere of it in water has no strong, clear peak between 0.5 and 5 eV, but rises to 77 μm² per μm³ by 5 eV. The sphere's plasmon needs ε₁ near −3.5 and a small ε₂.", "From 0.57 eV to 1.19 eV, ε₁ is negative for one polarisation and positive for another, and that is the widest of several such stretches. But to count as hyperbolic it has to be larger in size than ε₂ in both, and no such range is 0.05 eV wide. Within that stretch it comes nearest at 0.95 eV, where ε is 7.5 + 40i across c and −12 + 35i along c."]}, "run_times": {"this_property": ["r²SCAN single point with independent-particle optics (12 atoms, 800 k-points, 188 bands, k·p interpolation between the k-points, spin-polarised): 78 s on 16 vCPUs (AMD EPYC)."]}}